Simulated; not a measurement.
{"formula": "ScZrInGa", "space_group": "P4mm", "property": "electric field gradients and quadrupole couplings", "method": {"name": "r²SCAN", "program": "dft", "known_error": "In our tests on 74 crystals, none a known magnet or with a U, 83 quadrupole couplings lay typically 10% from the measured ones, but small ones can be far off, and in four salts with nearly degenerate d orbitals Fe's Mössbauer splittings were mostly 1.6 to 3 times too large."}, "notes": ["The gradients are for atoms at rest. Vzz is the tensor's principal value of largest size. A coupling is the size of eQVzz/h, for the isotope's tabulated quadrupole moment Q (Stone, IAEA, INDC(NDS)-0833, 2021).", "Spin–orbit coupling is left out, which can move the gradients at and beside In. In our tests it moved some heavy elements' by next to nothing, and Bi's in Bi₂Se₃ by over half.", "The gradients are those of the magnetic state, whose order, uneven filling of the orbitals or slight distortion can give a site a gradient or an asymmetry that the structure's symmetry forbids. Where it makes a site's atoms differ, the largest is given. An NQR line leaves out the hyperfine field of that order, which would split it.", "The remaining notes are on the crystal's structure and ground state.", "r²SCAN can give a metal moments that are too large, or that the real one lacks, and can choose the wrong order."], "caution": "Some of these results are doubtful; see the notes after them.", "structure": {"cell": {"a": 3.087, "c": 8.524}, "sites": [["Sc", "1a", 0, 0, 0], ["Zr", "1a", 0, 0, 0.4568], ["In", "1b", 0.5, 0.5, 0.7285], ["Ga", "1b", 0.5, 0.5, 0.2263]], "relaxed_in": "r²SCAN", "starting_structure": "a calculated one from the Alexandria database"}, "values": {"sites": {"Sc": {"Vzz_1e21_V_per_m2": 0.26, "asymmetry": 0.0, "isotope": "45Sc", "quadrupole_coupling_size_MHz": 1.39, "highest_NQR_line_MHz": 0.297}, "Zr": {"Vzz_1e21_V_per_m2": 3.29, "asymmetry": 0.0, "isotope": "91Zr", "quadrupole_coupling_size_MHz": 14.0, "highest_NQR_line_MHz": 4.2}, "In": {"Vzz_1e21_V_per_m2": -13.2, "asymmetry": 0.0, "isotope": "115In", "quadrupole_coupling_size_MHz": 247, "highest_NQR_line_MHz": 41.1}, "Ga": {"Vzz_1e21_V_per_m2": -9.96, "asymmetry": 0.0, "Vzz_axis": "along c", "isotope": "69Ga", "quadrupole_coupling_size_MHz": 41.2, "highest_NQR_line_MHz": 20.6}}}, "ground_state": {"method": "r²SCAN", "program": "dft", "energy_above_hull_meV_per_atom": 93, "magnetic_order": "ferromagnetic", "kind_of_order_is_decided_in_this_method": false}, "notes_on_the_results": {"notes": ["By Löwdin's projections, Ga's p orbital along the axis of Vzz holds 1.00 electrons, and the two across it 0.74 each on average. These counts move charge from anions to cations, so they compare only between sites with like neighbours, and to about 0.03 electron. In our tests such counts followed large changes of a gradient, but not always those of about 10%.", "At Sc, Zr and In, a coarser mesh of k-points may change the gradient by up to a quarter, or by 0.04 × 10²¹ V/m² where it is small.", "The remaining notes are on the crystal's structure and ground state.", "The magnetic order is undecided, since the lowest states are too close to rank with confidence."]}, "run_times": {"this_property": ["r²SCAN single point with electric field gradients, 2 runs (4 atoms, spin-polarised): 47 s (4,732 k-points) and 1.9 min (12,168 k-points) on 16 vCPUs (AMD EPYC).", "r²SCAN single point (4 atoms, 3,200 k-points, spin-polarised): 2.0 min on 4 vCPUs (AMD EPYC).", "Together these used 50 vCPU-minutes."]}}